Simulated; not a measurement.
{"material": "MnSi on AlN(10-10)", "family": "contacts to nitride semiconductors", "design": {"semiconductor": "AlN", "face": "(10-10)", "contact": "MnSi"}, "method": "Our DFT code. The contact is strained by up to 7% to fit the semiconductor's face, in up to eight orientations. For each, the learned potential PET-MAD searches where the two crystals end and how their outer atoms lie. Cells are ranked by its interface energy plus its energy for straining 1 nm of the contact. The lowest four, of those within 0.4 J/m² of the lowest, are relaxed in r²SCAN with PAW at 480 eV. Each alternates semiconductor and contact, with no vacuum and two interfaces, which are searched separately. Unless the face is polar, its barrier is the mean of the two. The electrostatic potential in the semiconductor's middle places the bulk's HSE06 band edges against r²SCAN's Fermi level, and the result is the mean over the cells. A cell's k-mesh is shifted to leave out the zone's centre and its other high-symmetry points, so that r²SCAN's narrow gap holds the Fermi level back less. VASP supplied the edges' small steps from the k-mesh to the true extrema, and the valence edge's rise by spin–orbit coupling.", "check_against_measurements": {"summary": "This method failed its comparison with measurements on such contacts. Against published electron barriers of 13 contacts on GaN and AlN, it was 1.16 eV off (root mean square), though studies of n-type and p-type layers differ by more than that among themselves. Within one study, the difference between two contacts was 1.00 eV off, which is worse than the 0.42 eV of predicting none. AlGaN₂, BN, most compounds and interface energies are unchecked. That comparison came before the search was made to favour stoichiometric faces, and a rerun of most of its cases was still worse than predicting none. The calculated gaps of GaN and AlN are 3.15 and 5.61 eV, against a measured 3.43 (Liu et al., MRS Proceedings) and 6.02 (Physical Review B 82, 075208, 2010). So these values are this method's, and aren't known to be a real contact's.", "properties": {}}, "no_result": "1 of its 1 cells gave no result, as their electrons didn't reach self-consistency, their distances or energies were impossible, or their runs were lost.", "run_times": ["structure search with the learned potential PET-MAD (214 atoms): 1,022 s on 16 vCPUs (AMD EPYC)."]}